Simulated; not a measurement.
{"step": "Ru(CO)4* → Ru(CO)3* + CO*", "covered_by": "O*, 6 in the cell, or 5.9 a nm²", "face": "Ru(0001)", "about": "Part of a network of reactions for the thermal atomic layer deposition of Ru on itself. The slab was cut from the crystal at rev-vdW-DF2's lattice (a = 2.711, c = 4.276 Å), and is 6.4 Å thick, with its lowest 50% of atoms held. In rev-vdW-DF2's tests of this slab with Cl, CO and an adatom, a finer k-mesh than the energies' moved an energy of adsorption by up to 0.01 eV (0.5%), a wider cell (where the site was the same) by 0.01 eV (0.6%), and more held layers by 0.07 eV (3.3%), where the percentages are of those energies' mean size.", "method": "Plane-wave PAW DFT in our DFT code. rev-vdW-DF2 made the structures and vibrations, from starts that learned potentials proposed, and r²SCAN+rVV10, optB88-vdW and RPBE are single points on those structures. optB88-vdW is close kin to rev-vdW-DF2, so their agreement shows little. RPBE has no dispersion, so it binds large fragments too weakly, to the slab and to each other. A star marks what is adsorbed. Energies are electronic, with no zero-point energy unless they say so. PET-MAD ran with D3 dispersion. The slab is Ru64, with its lowest 32 atoms held, in a cell of 1.02 nm² by 25 Å, with a dipole correction. Its k-mesh is 2×2 shifted for structures and 3×3 shifted for energies, which are extrapolated from a Gaussian smearing of 0.2 eV. Each energy had a search for lower electronic states. rev-vdW-DF2's also tested for a magnet, and the other methods have spin only where it found one. In a bond or a structure the slab's atoms are marked (s) and the layer's (l), and z is from the slab's highest atom under the layer alone. Atoms count as bonded within 1.22 times the sum of their covalent radii plus 0.1 Å, and hollows of different stacking aren't told apart. Wavenumbers are with the slab held still, so by the reduced mass the stretch of a bond to one of its atoms is too low, by up to about half where that atom is much the lighter. The layer is held still too, so the stretch of a heavy atom's bond to one of its light atoms can be several times too low. The layer's copies are spectators, and whatever the equation names is added to them. Every structure has that same count, which stay whole on the slab but are arranged anew, and its energy is taken against the layer alone, as its own search arranged it, which needn't be the lowest way. What is added can squeeze the spectators into the rest of a small cell, which can cost more than on a wide face at this coverage. Only a metal atom that is added, bare or in a complex, may bond to spectators, and not if one of its ligands is their like. Any other bond to one counts as another species, and so as another step. Whether such a layer would form, or last at a process's temperature, isn't tested here. Each reactant and product is at its lowest found, in a cell of its own with the whole layer. But Ru(CO)4* was sought by landing the free molecule, so a lower form may lie behind a barrier. A path may pass through such a form, and the values still count from the given one.", "the_layer_alone_in_rev-vdW-DF2": {"copies_by_their_bonds": {"O to 3 Ru": 6}}, "search": "The learned potential PET-MAD began 18 scans and 40 guesses with the bonds half made, tried tops in 64 further arrangements of the spectators, and refined the lowest. DFT tried 3 of its lowest paths, and a lower one may exist. Moves between sites, of the spectators too, are taken to be faster than the step.", "known_errors": ["Against 15 barriers of small molecules on Ru, Rh, Ir and NiAl, derived from measurements (three are those of functionals that match molecular beams, one of them RPBE), the mean absolute error was 0.41 eV (46% of the mean size) in rev-vdW-DF2, 0.50 (55%) in r²SCAN+rVV10, 0.35 (39%) in optB88-vdW and 0.16 (18%) in RPBE. On average rev-vdW-DF2 put the 7 from the gas 0.56 eV (77%) too low, the 5 splittings on the surface 0.29 eV (31%) too low and the 3 recombinations 0.28 eV (22%) too high. In rev-vdW-DF2, 29 differences between them of over 0.2 eV (0.87 on average) were 58% off, and 86% had the right sign. So rev-vdW-DF2 missed our pass mark (0.2 eV and 25%, with differences under 50% off and 85% right in sign). RPBE met it. Trends between faces are barely tested. No measured case had a halogen, a precursor or a large ligand, or was on Mo or a silicide.", "In all 26 whole reactions that were checked against tabulated enthalpies (of metal halides, carbonyls and RuO₄), all four methods put the way from the gaseous precursor to the film too far uphill, by a mean 1.6 to 1.9 eV a molecule (47% to 57% of the mean size). Their spread doesn't show this error, and how it's shared among the steps is unknown.", "That check is of clean faces. Among spectators only two values were checked, water's binding among O on Ru and CO's barrier to burning among O on Rh (with 0.44 of a layer, against the measured 0.5), and the mean absolute error was 0.18 eV (20% of the mean size) in rev-vdW-DF2, 0.33 (37%) in r²SCAN+rVV10, 0.18 (21%) in optB88-vdW and 0.27 (30%) in RPBE. These are too few for a pass.", "A lower arrangement may exist. A fragment that is no step's reactant has seldom had such a start.", "Of 161 random states and tops on covered faces, a search twice as long from another seed found one lower by over 0.1 eV for 29 (18%), by 1.12 eV at most, and only a higher one for 25. It found one for 1 of the 2 that had none.", "In 14 random cases with no spin in the narrower cells, VASP's r²SCAN+rVV10 gave the saddles' heights over their two ends within 0.008 eV of this program's on average (1.0% of their mean size), and 0.04 eV at worst."], "outcome": "The top is a saddle that was converged on DFT's forces, with a negative curvature along its mode. DFT relaxations from its two sides gave the structures before and after it. Those could stop at 0.05 eV/Å, so either may be a shelf and no true minimum.", "top_above_the_reactants_eV": {"covered": {"rev-vdW-DF2": 0.16, "r²SCAN+rVV10": 0.2, "optB88-vdW": 0.2, "RPBE": 0.17, "range": "0.04 eV, 22% of their mean size (0.04 eV without RPBE)"}, "clean": {"rev-vdW-DF2": 0.24, "r²SCAN+rVV10": 0.36, "optB88-vdW": 0.1, "RPBE": -0.13}}, "top_above_the_free_molecule_eV": {"covered": {"rev-vdW-DF2": -2.89, "r²SCAN+rVV10": -3.35, "optB88-vdW": -2.75, "RPBE": -1.08, "range": "2.27 eV, 90% of their mean size (0.60 eV without RPBE)", "signs": "agree"}, "clean": {"rev-vdW-DF2": -3.94, "r²SCAN+rVV10": -4.5, "optB88-vdW": -3.81, "RPBE": -2.25}}, "rise_of_the_top_from_the_clean_face_eV": {"rev-vdW-DF2": 1.05, "r²SCAN+rVV10": 1.15, "optB88-vdW": 1.06, "RPBE": 1.17, "range": "0.12 eV, 11% of their mean size (0.10 eV without RPBE)", "signs": "agree"}, "entrance": "PET-MAD pressed the molecule through the layer onto the slab and lifted it off in several ways, and DFT relaxed only the highest point of the lowest one or two, with the height of its centre held and springs that keep its bonds from stretching far, which can raise it. A point whose layer then moved by over 0.8 Å is passed over, so the easiest way in may be lower. It lay 2.3 Å from the slab, and at -0.54 eV against the free molecule in rev-vdW-DF2. So no clear barrier over the gas was seen, but the potential may hide one further in.", "rates": {"about": "By transition-state theory, at kT/h over the highest in free energy of the top and the two sides, with no tunnelling, diffusion or count of equivalent paths. Where two fragments meet, a constant is per site, and is to be multiplied by both coverages. The adsorbate's atoms vibrate harmonically on a rigid slab, with imaginary modes and those under 50 cm⁻¹ raised to that, which understates the entropy of what is loosely bound. They leave out the layer's own vibrations and the entropy of its arrangements. The products apart have no energy here, so no rise to them is counted.", "°C": [200, 300, 400], "forward": {"rev-vdW-DF2_zero_point_change_to_the_top_eV": -0.03, "rev-vdW-DF2_prefactor_over_the_top_at_300_°C_per_s": "2.5e+12", "log10_rate_constant_per_s": {"rev-vdW-DF2": [11.0, 11.3, 11.4], "r²SCAN+rVV10": [10.5, 10.9, 11.1], "optB88-vdW": [10.5, 10.9, 11.1], "RPBE": [10.9, 11.2, 11.4], "range": [0.5, 0.4, 0.3], "range_without_RPBE": [0.5, 0.4, 0.3]}}, "from_the_gas": {"about": "Of an ideal gas that is trapped at every collision, and then either leaves or takes this step, on 15 sites a nm². It assumes a free way to where the path begins, which may be a ready hole in the layer, so the real chance may be orders of magnitude lower.", "collisions_per_site_and_s_at_10_Pa": [5500.0, 5000.0, 4600.0], "log10_chance_per_collision_if_the_way_in_is_free": {"rev-vdW-DF2": [0.0, 0.0, 0.0], "r²SCAN+rVV10": [0.0, 0.0, 0.0], "optB88-vdW": [0.0, 0.0, 0.0], "RPBE": [0.0, 0.0, 0.0], "range": [0.0, 0.0, 0.0], "range_without_RPBE": [0.0, 0.0, 0.0]}}}, "in_rev-vdW-DF2": {"apart": {"Ru(CO)4*": "Ru to 3 Ru; C to 1 Ru (×2); O to 1 Ru", "CO*": "C to 1 Ru"}, "along_the_path": {"before": {"eV_against_the_top_on_the_structures_mesh": -0.24, "parting_Ru1–O3_Å": 2.37, "bonded": "Ru to 3 Ru; C to 3 Ru (×2); O to 1 Ru"}, "top": {"eV_against_the_top_on_the_structures_mesh": 0.0, "parting_Ru1–O3_Å": 2.97, "bonded": "Ru to 3 Ru; C to 2 Ru; C to 3 Ru; O to 1 Ru"}, "after": {"eV_against_the_top_on_the_structures_mesh": -0.02, "parting_Ru1–O3_Å": 3.56, "bonded": "Ru to 3 Ru; C to 3 Ru (×2); O to 1 Ru"}}, "at_the_top": {"bonds_to_the_slab_Å": {"Ru1–Ru(s)": [2.66, 2.73, 2.96], "C2–Ru(s)": [2.02, 2.11], "C6–Ru(s)": [2.1, 2.43, 2.49], "O7–Ru(s)": [2.21]}, "own_bonds_Å": {"C2–O3": 1.19, "Ru1–C4": 1.92, "C4–O5": 1.15, "Ru1–C6": 1.92, "C6–O7": 1.24, "Ru1–C8": 1.89, "C8–O9": 1.15}, "bader_charge_e": -0.54, "bader_charges_e": {"Ru1": 0.6, "C2": 0.68, "O3": -1.06, "C4": 0.99, "O5": -1.07, "C6": 0.52, "O7": -1.06, "C8": 0.94, "O9": -1.08}, "work_function_eV": {"the_layer_alone": 5.8, "with_it": 6.08}, "wavenumbers_cm-1": "47i 31 46 61 65 78 105 145 147 167 216 283 329 340 373 386 391 415 436 469 483 535 573 1489 1742 1985 2039", "to_the_nearest_spectators_Å": ["C2–O(l) 3.00", "C6–O(l) 3.07", "C2–O(l) 3.50"], "structure_Å": "Ru1 0.00 0.00 2.17; C2 1.46 -2.50 1.56; O3 1.46 -2.53 2.75; C4 1.14 0.26 3.70; O5 1.82 0.46 4.59; C6 -0.03 1.84 1.64; O7 -0.27 2.99 2.03; C8 -1.54 -0.23 3.24; O9 -2.50 -0.29 3.87; Ru(s) -0.43 -1.20 -0.16; Ru(s) -1.73 1.04 0.00; Ru(s) 0.94 1.19 -0.10; Ru(s) 0.96 -3.58 -0.07; Ru(s) 2.19 -1.19 0.08; Ru(s) -0.38 3.48 -0.12; O(l) 3.62 -0.43 1.28; O(l) -3.06 2.00 1.15; O(l) 4.92 -2.88 1.19"}}, "notes": ["On the clean face, the Ru–O distance is already 2.52 Å in the minimum before the saddle, which is past what counts as a bond. ", "Where a top lies below the reactants or the products, the barrier is only the rise to the higher of those."], "doubts": ["Some of these results are doubtful; see the notes after them."], "notes_on_the_results": {"doubts": ["Ru(CO)4* on the clean face has a ligand that touches its Ru only by another atom than the usual C, which is 2.64 Å away.", "In rev-vdW-DF2 1 of 5 starts of Ru(CO)4* on the clean face didn't stay as they were. The lowest of those became Ru(CO)3* + CO*, 0.22 eV above the given state, which may be short-lived.", "On PET-MAD 18 of 112 starts of Ru(CO)4* on the clean face broke up, so it may split as it lands. Its state is only the lowest that stayed whole."]}, "run_times": ["a search for a fragment's layers with the learned potential PET-MAD (82 atoms): 707 s on 16 vCPUs (AMD EPYC).", "anneals by molecular dynamics, and relaxations with a learned potential, and not DFT (70 atoms): 83 s on one shared H100.", "relaxations with a learned potential, and not DFT (70 atoms): 1 s on one shared H100.", "rev-vdW-DF2 relaxation of a slab in our DFT code, 5 runs (70 atoms): 28 to 40 s each on 16 vCPUs (AMD EPYC).", "rev-vdW-DF2 single point on a slab in our DFT code, with a search for lower electronic states, 4 runs (70 to 79 atoms): 23 to 509 s each on 16 vCPUs (AMD EPYC).", "a search for a fragment's poses with the learned potential PET-MAD (73 atoms): 1,491 s on 16 vCPUs (AMD EPYC).", "a search for a step's saddles with the learned potential PET-MAD, 2 runs (73 to 79 atoms): 1,393 to 1,505 s each on 16 vCPUs (AMD EPYC).", "a search for a fragment's poses among spectators with the learned potential PET-MAD (79 atoms): 901 s on 16 vCPUs (Intel Xeon).", "rev-vdW-DF2 search for a saddle and its ends in our DFT code, with the learned potential PET-MAD choosing the steps (79 atoms): 910 s on 16 vCPUs (AMD EPYC).", "r²SCAN+rVV10 single point on a slab in our DFT code, with a search for lower electronic states, 2 runs (70 to 79 atoms): 134 to 238 s each on 16 vCPUs (AMD EPYC, Intel Xeon).", "optB88-vdW single point on a slab in our DFT code, with a search for lower electronic states, 2 runs (70 to 79 atoms): 44 to 117 s each on 16 vCPUs (AMD EPYC, Intel Xeon).", "RPBE single point on a slab in our DFT code, with a search for lower electronic states, 2 runs (70 to 79 atoms): 31 to 42 s each on 16 vCPUs (AMD EPYC).", "rev-vdW-DF2 force constants of an adsorbate by finite differences in our DFT code, 2 runs (79 atoms): 315 to 429 s each on 16 vCPUs (AMD EPYC)."]}